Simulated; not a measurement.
{"formula": "TlInP2Se6", "space_group": "P-1", "property": "relaxed structure and ground state", "method": {"name": "SCAN", "program": "VASP 6.6.1", "in_general": "The crystal is relaxed with density functional theory in VASP, a plane-wave PAW code, using SCAN, a meta-GGA functional, with spin. DFT starts from a learned potential's guess (PET-MAD or PET-OMat) where that lies near the starting structure, and from the starting structure too where the guess goes far. A few collinear magnetic orders are tried wherever a moment survives, and the relaxation keeps the starting symmetry unless such an order lowers it. All this is at 0 K, for perfectly ordered crystals, without zero-point energy, spin–orbit coupling, a Hubbard U or long-range dispersion forces. VASP gives the energies, forces and stresses, and our own optimiser moves the atoms and the cell, with the stress corrected for the finite cutoff.", "caveats": ["Spin–orbit coupling, which is left out, may narrow this gap. In our tests on 202 insulators with thallium, pooled over methods from PBE and r²SCAN to hybrids and G₀W₀, it took 0.15 eV off the gap in the median, and up to 1.0."]}, "values": {"volume_Å3_per_atom": 27.81, "density_g_per_cm3": 5.11, "formation_energy_eV_per_atom": -0.336, "band_gap_eV": 1.79, "least_direct_gap_eV": 1.91, "magnetic_order": "none"}, "structure": {"cell": {"a": 6.516, "b": 7.781, "c": 12.217, "alpha": 101.22, "beta": 93.57, "gamma": 112.21}, "sites": [["Tl", "2i", 0.1738, 0.3164, 0.0371], ["In", "2i", 0.2927, 0.07, 0.5909], ["P", "2i", 0.0783, 0.6672, 0.2943], ["P", "2i", 0.1997, 0.9496, 0.2464], ["Se", "2i", 0.0442, 0.276, 0.5402], ["Se", "2i", 0.0921, 0.977, 0.7716], ["Se", "2i", 0.1845, 0.5411, 0.8332], ["Se", "2i", 0.3279, 0.9215, 0.09], ["Se", "2i", 0.3667, 0.5901, 0.3125], ["Se", "2i", 0.4645, 0.1518, 0.3896]], "relaxed_in": "SCAN", "starting_structure": "a measured one from the Crystallography Open Database", "before_relaxation": {"space_group": "P-1", "cell": {"a": 6.431, "b": 7.5, "c": 12.124, "alpha": 100.55, "beta": 93.74, "gamma": 113.45}, "sites": [["Tl", "2i", 0.1888, 0.3281, 0.0387], ["In", "2i", 0.2938, 0.0696, 0.5937], ["P", "2i", 0.066, 0.6531, 0.2967], ["P", "2i", 0.1999, 0.946, 0.2467], ["Se", "2i", 0.0563, 0.285, 0.5373], ["Se", "2i", 0.0946, 0.9807, 0.7765], ["Se", "2i", 0.2043, 0.5604, 0.8306], ["Se", "2i", 0.329, 0.9095, 0.0897], ["Se", "2i", 0.3573, 0.5744, 0.3171], ["Se", "2i", 0.4689, 0.1586, 0.39]]}}, "measured": ["Measured at 175 K: a = 6.431 Å, b = 7.500 Å, c = 12.124 Å, α = 100.55°, β = 93.74° and γ = 113.45° (McGuire et al., Chemistry of Materials, 2005; COD 4000513). The relaxed volume is 6.7% larger. In the measured cell, the relaxed fractional coordinates put every atom within 0.16 Å of its measured place."], "notes_on_the_results": {"notes": ["Relaxed TlInP₂Se₆: space group P-1, 20 atoms in the primitive cell, 27.81 Å³ per atom, 5.11 g/cm³", "Neighbours: Tl has 7 Se at 3.19 to 3.73 Å [1 more Se at 4.03 Å]. In has 6 Se at 2.71 to 2.85 Å [InSe₆ octahedron, angles 82 to 102°]. P1 and P2 have 3 Se at 2.14 to 2.25 Å and 1 P at 2.24 Å. Se1 and Se6 have 1 P at 2.24 to 2.25 Å and 2 In at 2.78 to 2.85 Å. Se2 has 1 P at 2.19 Å, 1 In at 2.71 Å (P–Se–In 103°) and 2 Tl at 3.63 and 3.64 Å. Se3 has 1 P at 2.14 Å and 2 Tl at 3.30 and 3.31 Å. Se4 has 1 P at 2.14 Å and 2 Tl at 3.19 and 3.73 Å. Se5 has 1 P at 2.19 Å, 1 In at 2.71 Å (P–Se–In 103°) and 1 Tl at 3.48 Å. The shortest Tl–P distance is 3.82 Å and In–In 3.93 Å.", "DFT ends in this structure both from the starting structure and from a learned potential's guess.", "Formation energy: −0.336 eV per atom, from hcp Tl (space group P6_3/mmc), tetragonal In (space group I4/mmm), black P (space group Cmce; measured enthalpies usually start from red P or else from white P, which lies higher) and trigonal Se (space group P3_121).", "Magnetism: no moments survive from a start with parallel spins.", "Band gap (SCAN): 1.79 eV, indirect, from a point near k = (0.41, −0.34, 0.5) to a point near k = (0, 0.07, −0.33). The least direct gap is 1.91 eV, at a point near k = (−0.46, 0.32, 0.39). Spin–orbit coupling, which is left out, may narrow this gap. In our tests on 202 insulators with thallium, pooled over methods from PBE and r²SCAN to hybrids and G₀W₀, it took 0.15 eV off the gap in the median, and up to 1.0. Here k is in the reciprocal axes of the conventional cell."]}, "run_times": {"this_calculation": ["VASP, SCAN single point, 2 runs (20 atoms, 12 k-points, spin-polarised, light settings): 4.4 to 4.7 min each on 16 vCPUs (AMD EPYC).", "The learned potential PET-OMat, finite-difference Hessian to precondition DFT's relaxation, 3 runs (20 atoms): 12 to 13 s each on 4 vCPUs (AMD EPYC), summing to 38 s.", "VASP, SCAN relaxation, 3 runs (20 atoms): from 8.6 min (6 k-points, 5 steps) to 16 min (12 k-points, 5 steps) on 16 vCPUs (AMD EPYC), summing to 40 min.", "VASP, SCAN single point with band energies (20 atoms, 18 k-points, bands at 254 k-points): 46 min on 16 vCPUs (Intel Xeon).", "Together these used 25 vCPU-hours."]}}